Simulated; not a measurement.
{"formula": "SrAg(CO3)2", "space_group": "C2/c", "property": "band gap", "method": {"name": "HSE06, without phonons or spin–orbit coupling", "program": "dft", "known_error": "We have no test on such magnets, and in our tests on 44 magnetic insulators of 3d metals HSE06 missed the measured gap by 0.7 eV on average."}, "notes": ["Coordinates of k are in the reciprocal axes of the conventional cell.", "The remaining notes are on the crystal's structure and ground state.", "r²SCAN can choose the wrong magnetic order, or give one to a crystal that really has none."], "caution": "The crystal's structure or ground state is in some doubt; see the notes after the results.", "values": {"band_gap_eV": 1.38, "gap_type": "indirect", "valence_top_at": "zone-boundary point k = (0, 1, 0.5)", "conduction_bottom_at": "zone-boundary point k = (0, 0, 0.5)", "least_direct_gap_eV": 1.49, "least_direct_gap_at": "zone-boundary point k = (0, 1, 0.5)", "sizes_of_the_largest_moments_within_atomic_spheres_μB": {"Ag": 0.41}}, "structure": {"cell": {"a": 7.885, "b": 10.71, "c": 6.929, "beta": 111.9}, "sites": [["Ag", "4e", 0, 0.1122, 0.25], ["Sr", "4e", 0, 0.5885, 0.25], ["C", "8f", 0.2487, 0.3484, 0.2832], ["O", "8f", 0.1243, 0.3987, 0.1281], ["O", "8f", 0.1477, 0.076, 0.5754], ["O", "8f", 0.2281, 0.2694, 0.7013]], "relaxed_in": "r²SCAN", "starting_structure": "a calculated one from the Alexandria database"}, "ground_state": {"method": "r²SCAN", "program": "dft", "energy_above_hull_meV_per_atom": 69, "band_gap_eV": 0.36, "magnetic_order": "antiferromagnetic"}, "notes_on_the_results": {"notes": ["The remaining notes are on the crystal's structure and ground state.", "Started from a learned potential's guess instead, DFT relaxes the crystal into another form, with space group C2/c and 13.14 Å³ per atom, which is 36 meV per atom lower, and which the energy above the hull doesn't count."]}, "run_times": {"this_property": ["HSE06 single point with band energies (20 atoms, 30 k-points, bands at 5 k-points, spin-polarised): 1.7 min on 16 vCPUs (AMD EPYC)."]}}